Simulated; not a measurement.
{"subject": "3C-SiC with P on 0.926% of the C sites (4.5×10²⁰ cm⁻³)", "series": ["Dopants on 0.926% of the C sites of 3C-SiC (4.5×10²⁰ cm⁻³)", "P on C in 3C-SiC"], "host": {"name": "3C-SiC", "space_group": "F-43m", "conventional_vectors_ang": {"a": [4.357, 0.0, 0.0], "b": [0.0, 0.0, 4.357], "c": [0.0, -4.357, 0.0]}, "about": "Its lattice was relaxed beforehand in our DFT code, with r²SCAN.", "conduction_edge_at": "X", "valence_edge_at": "Γ"}, "cell": {"about": "One neutral dopant in a periodic cell with the undoped lattice, so the dopants form an ordered array, all of them substitutional, with no pairs, clusters or compensating defects. It doesn't show whether so much can be dissolved, or how much of it would be active in a real sample. In particular, one neutral dopant can't form a negative DX centre by taking another's electron.", "formula": "Si108C107P", "nearest_dopants_apart_ang": 13.1, "vectors_ang": [[13.07, 0.0, 0.0], [0.0, 13.07, 0.0], [0.0, 0.0, 13.07]]}, "structure": {"method": "r²SCAN in VASP 6.6.1 (our patched build), on a k-mesh of 3×3×3, through Γ, with our own optimiser. PBEsol first relaxed 6 starts with no symmetry in a cell of 64 atoms: the dopant on its site, with its neighbours moved out or in, with a bond broken in either of two ways, and shaken. r²SCAN then relaxed the lowest few there, each with the symmetry that it nearly had, and the best once more with no symmetry and a bond stretched. The lowest, and up to three others that might be lower at this concentration, were then relaxed in this cell. A form with less symmetry is taken only if it's lower by about 0.03 eV. In r²SCAN, a dopant whose valence differs from the replaced atom's began with a moment, and unless one is given lost it, or was lower without it. A hybrid's own relaxation, which wasn't run, might trap a carrier that this leaves free.", "site": "C site, beside 4 Si", "point_group": "-43m", "keeps_the_site's_symmetry": true, "dopant's_move_ang": 0.0, "bonds_ang": ["Si 2.146", "Si 2.146", "Si 2.146", "Si 2.146"], "the_replaced_atom's_bonds_ang": ["Si 1.887", "Si 1.887", "Si 1.887", "Si 1.887"], "atoms_near_the_dopant_ang": ["P 0.000 0.000 0.000", "Si -1.239 1.239 1.239", "Si -1.239 -1.239 -1.239", "Si 1.239 1.239 -1.239", "Si 1.239 -1.239 1.239", "C 0.000 2.217 2.217", "C 0.000 2.217 -2.217", "C 0.000 -2.217 2.217", "C 0.000 -2.217 -2.217", "C 2.217 0.000 2.217", "C 2.217 0.000 -2.217", "C 2.217 2.217 0.000", "C 2.217 -2.217 0.000", "C -2.217 0.000 2.217", "C -2.217 0.000 -2.217", "C -2.217 2.217 0.000", "C -2.217 -2.217 0.000", "Si -1.091 1.091 -3.284", "Si -1.091 -3.284 1.091", "Si 1.091 -3.284 -1.091", "Si 1.091 -1.091 -3.284", "Si -1.091 3.284 -1.091", "Si -1.091 -1.091 3.284", "Si 1.091 1.091 3.284", "Si 1.091 3.284 1.091", "Si 3.284 1.091 1.091", "Si 3.284 -1.091 -1.091", "Si -3.284 1.091 -1.091", "Si -3.284 -1.091 1.091"]}, "lattice_strain": {"method": "r²SCAN in VASP 6.6.1 (our patched build): the doped cell's stress, less the undoped cell's and corrected for the plane waves' cutoff and the forces left on its atoms, over the host's stiffness. This is the strain that would free the cell, to first order, averaged over the dopant's orientations. It includes the free carriers' own effect. The bands below are at the undoped lattice, and the gap's further change is the undoped host's under this strain, in r²SCAN.", "known_error": "Against measured lattices, for 17 dopants in Si, Ge, diamond, GaAs, GaSb and two oxides, the median error in the strain over the dopants' density was 0.25 Å³, or 9%, with every sign right, which passed our check. In those oxides, Nb's in SrTiO₃ was 1% too large, and Sn's in In₂O₃ 37% too small. It has no layered host.", "mean_linear_strain_percent": 0.17, "linear_strain_over_the_dopants'_density_ang3": 3.8, "gap's_further_change_eV": 0.003}, "bands": {"method": "Each method is a self-consistent run in VASP 6.6.1 (our patched build) on the structure above, with a Gaussian smearing of 0.08 eV and no spin–orbit coupling. Our own script unfolds its orbitals by projecting them on the host's Bloch states. A doped cell's band edge is where most of the weight of the host's edge state has gone, so the dopant's own states may lie in the gap beyond it. Where the dopant splits degenerate states, an edge or valley is the mean of those that fold onto one k-point of the cell. Changes are from the same cell with no dopant, and an edge's own shift is against the mean potential at the cores of the host's atoms beyond the dopant's neighbours. A share on an atom is that of the weight within all the atoms' spheres. Carriers count as free where over half of their orbital (or 35%, if that gives a whole number of them) lies on the host's few states nearest the edge, or nearly all on its nearest dozen, and the edge itself holds some. Two filled orbitals that share one such state evenly count as one. The plane waves reach 430 eV, with the PAW files C_GW, P_GW and Si_GW. The undoped host's Fermi surface for that many carriers comes from fine k-meshes of its primitive cell, in the same method, at 0 K, and gives the rigid bands' values. The unfolded band's shift and slope at 2 pairs of k-points then give the values with the dopant, and those with the same carriers in a uniform background in its place. Those points lie away from the array's Bragg planes, on HSE06's surface for the nearest of 0.5, 1, 2 or 3 carriers in the cell. An ordered array also slows an orbital just by mixing in the host's states that it folds nearby, as a random alloy wouldn't. So the slope is divided by that which the same mixture of up to 14 of the nearest would have in the rigid bands. The Fermi level and the edges keep the array's repulsion between those states, except among nearly level ones, whose mean is taken. The optical mass is ne²/ε₀ωp², with ωp unscreened, so a measured plasma edge lies lower by about √ε∞. It has no enhancement by phonons. None of these functionals has the carriers' dynamical screening, which narrows a real doped crystal's gap, and only the hybrid has part of their exchange. The array folds host states near the conduction edge onto each other, and the dopant's self-consistent potential mixes them. The scattering potential is the root-mean-square matrix element between those that first become nearly level, about 0.00 eV from the edge and 1.44 Å⁻¹ apart, times the cell's volume. Where a second band is nearly level at the same wavevector, the mean includes the element with it too, which may be zero by symmetry. In the Born approximation the rate of scattering between them goes as its square. It isn't a mobility, and says nothing of scattering between other states. It's left out where the dopant mixes them strongly with further levels.", "known_error": "The masses missed our check against measured plasma energies: for 10 pairs of host and dopant, HSE06's median error was 32%, and the meta-GGAs' 19 to 34%. In HSE06, Mo in In₂O₃ got no mass, and counts as a miss. P in Ge was within 1%, Sn in In₂O₃ about 10% too light, C in GaAs 45% too heavy, and Nb in SrTiO₃ 65% too light. Two labs' masses for Al in ZnO themselves differ by a factor of 1.8. The rise of the absorption edge, or of the Fermi level over the valence edge, missed our check: for 10 donors in oxides and GaN, HSE06's was always above the measured one, by a median of 0.24 eV, or 82%, and the meta-GGAs' by 0.23 to 0.29 eV. It had the right order in 39 of the 41 pairs of one lab's samples that differ by over 0.05 eV. The gap's narrowing by carriers missed our check: for Si in β-Ga₂O₃ and Zn in GaAs, HSE06 gave only about 12% of that inferred from measurements, and the meta-GGAs about 5%. In our tests on F in ZnO and Al in Si, a cutoff of 620 eV with finer grids moved the meta-GGAs' change of gap, Fermi level and mass by at most 1%. For Al in 54 atoms of Si, a finer k-mesh moved HSE06's by 3%, 1% and under 1%. The array's shape matters. For 147 dopants in two shapes of cell, scaled to one concentration, r²SCAN's change of gap differed by a median of 0.012 eV (28% of it), and for one in ten by over 0.04 eV, or more than its own size. Between two shapes of cell, for 120 donors and acceptors in r²SCAN, the dopant's effect on the Fermi level differed by a median of 0.006 eV (2% of its depth), and for one in ten by over 0.04 eV (9%). Its effect on the mass differed by under 4% of the mass for nine in ten.", "r²SCAN, a meta-GGA": {"k_mesh": "4×4×4, shifted off Γ", "spin": "It was run without spin.", "outcome": "Each dopant gives 1 free electron to the host's conduction band, or 4.5×10²⁰ cm⁻³.", "undoped_gap_eV": 1.72, "gap_change_eV": -0.033, "conduction_edge": {"shift_eV": -0.04, "weight_kept_percent": 99, "on_the_dopant_percent": 1.1, "split_between": [{"shift_eV": -0.103, "weight_percent": 33}, {"shift_eV": -0.01, "weight_percent": 67}]}, "valence_edge": {"shift_eV": -0.007, "weight_kept_percent": 99, "on_the_dopant_percent": 1.0}, "free_electrons": {"with_the_dopant": {"fermi_level_above_the_conduction_edge_eV": 0.293, "fermi_level_above_the_valence_edge_eV": 1.981, "optical_mass_in_electron_masses": 0.326, "unscreened_plasma_energy_eV": 1.38}, "undoped_in_a_uniform_background": {"gap_change_eV": -0.004, "fermi_level_above_the_conduction_edge_eV": 0.305, "optical_mass_in_electron_masses": 0.326, "unscreened_plasma_energy_eV": 1.38}, "undoped_with_rigid_bands": {"fermi_level_above_the_conduction_edge_eV": 0.305, "optical_mass_in_electron_masses": 0.326, "unscreened_plasma_energy_eV": 1.38, "states_at_the_fermi_level_per_eV_cm3": 2.3e+21}, "rigid_bands'_change_with_spin_orbit_coupling": {"fermi_level's_depth_eV": -0.001, "optical_mass_percent": 0}}, "band_at_the_fermi_surface": {"slope_over_the_undoped_band's": 1.0, "at_each_pair_of_k_points": [1.0, 1.0], "with_only_the_seven_nearest_put_down_to_the_array": 1.0, "with_the_array's_own_slowing": 0.99, "weight_kept_percent": 95, "on_the_dopant_percent": 1.4, "mostly_in_its_shell": "s", "on_the_replaced_atom_when_undoped_percent": 0.3}, "scattering_potential_for_electrons_eV_ang3": 69.0}, "TASK, a meta-GGA made for band gaps": {"k_mesh": "4×4×4, shifted off Γ", "spin": "It was run without spin.", "outcome": "Each dopant gives 1 free electron to the host's conduction band, or 4.5×10²⁰ cm⁻³.", "undoped_gap_eV": 1.99, "gap_change_eV": -0.046, "conduction_edge": {"shift_eV": -0.052, "weight_kept_percent": 99, "on_the_dopant_percent": 1.2, "split_between": [{"shift_eV": -0.12, "weight_percent": 33}, {"shift_eV": -0.018, "weight_percent": 67}]}, "valence_edge": {"shift_eV": -0.006, "weight_kept_percent": 99, "on_the_dopant_percent": 1.1}, "free_electrons": {"with_the_dopant": {"fermi_level_above_the_conduction_edge_eV": 0.312, "fermi_level_above_the_valence_edge_eV": 2.256, "optical_mass_in_electron_masses": 0.307, "unscreened_plasma_energy_eV": 1.42}, "undoped_in_a_uniform_background": {"gap_change_eV": -0.014, "fermi_level_above_the_conduction_edge_eV": 0.325, "optical_mass_in_electron_masses": 0.307, "unscreened_plasma_energy_eV": 1.42}, "undoped_with_rigid_bands": {"fermi_level_above_the_conduction_edge_eV": 0.324, "optical_mass_in_electron_masses": 0.307, "unscreened_plasma_energy_eV": 1.42, "states_at_the_fermi_level_per_eV_cm3": 2.2e+21}}, "band_at_the_fermi_surface": {"slope_over_the_undoped_band's": 1.0, "at_each_pair_of_k_points": [1.0, 1.0], "with_only_the_seven_nearest_put_down_to_the_array": 1.0, "with_the_array's_own_slowing": 1.0, "weight_kept_percent": 95, "on_the_dopant_percent": 1.4, "mostly_in_its_shell": "s", "on_the_replaced_atom_when_undoped_percent": 0.3}, "scattering_potential_for_electrons_eV_ang3": 75.0}, "LAK, a meta-GGA made for gaps and bonding": {"k_mesh": "4×4×4, shifted off Γ", "spin": "It was run without spin.", "outcome": "Each dopant gives 1 free electron to the host's conduction band, or 4.5×10²⁰ cm⁻³.", "undoped_gap_eV": 2.135, "gap_change_eV": -0.049, "conduction_edge": {"shift_eV": -0.056, "weight_kept_percent": 99, "on_the_dopant_percent": 1.2, "split_between": [{"shift_eV": -0.131, "weight_percent": 33}, {"shift_eV": -0.02, "weight_percent": 67}]}, "valence_edge": {"shift_eV": -0.007, "weight_kept_percent": 99, "on_the_dopant_percent": 1.0}, "free_electrons": {"with_the_dopant": {"fermi_level_above_the_conduction_edge_eV": 0.279, "fermi_level_above_the_valence_edge_eV": 2.364, "optical_mass_in_electron_masses": 0.335, "unscreened_plasma_energy_eV": 1.36}, "undoped_in_a_uniform_background": {"gap_change_eV": -0.015, "fermi_level_above_the_conduction_edge_eV": 0.296, "optical_mass_in_electron_masses": 0.335, "unscreened_plasma_energy_eV": 1.36}, "undoped_with_rigid_bands": {"fermi_level_above_the_conduction_edge_eV": 0.295, "optical_mass_in_electron_masses": 0.336, "unscreened_plasma_energy_eV": 1.36, "states_at_the_fermi_level_per_eV_cm3": 2.4e+21}}, "band_at_the_fermi_surface": {"slope_over_the_undoped_band's": 1.0, "at_each_pair_of_k_points": [1.0, 1.0], "with_only_the_seven_nearest_put_down_to_the_array": 1.0, "with_the_array's_own_slowing": 0.99, "weight_kept_percent": 92, "on_the_dopant_percent": 1.5, "mostly_in_its_shell": "s", "on_the_replaced_atom_when_undoped_percent": 0.2}, "scattering_potential_for_electrons_eV_ang3": 82.0}, "no_result": {"HSE06": "It wasn't run in this cell."}, "agreement": "The methods agree on the number of free carriers. At the undoped lattice the gap narrows in r²SCAN, TASK and LAK. Against the rigid bands', the optical mass changes by no more than 8% in r²SCAN, TASK and LAK."}, "run_times": ["PBEsol relaxation of a doped cell in VASP, 6 runs (64 atoms): 121 to 259 s each on 8 vCPUs (AMD EPYC, Intel Xeon).", "r²SCAN relaxation of a doped cell in VASP (64 atoms): 550 s on 16 vCPUs (AMD EPYC).", "r²SCAN relaxation of a doped cell in VASP, 2 runs (64 to 216 atoms): 1,619 to 2,159 s each on 32 vCPUs (AMD EPYC).", "r²SCAN bands of the doped cell in VASP (216 atoms): 1,936 s on 32 vCPUs (AMD EPYC).", "r²SCAN stress of the doped cell in VASP (216 atoms): 1,580 s on 32 vCPUs (AMD EPYC).", "r²SCAN stress of the undoped cell in VASP (216 atoms): 1,620 s on 32 vCPUs (AMD EPYC).", "r²SCAN bands of the undoped cell in VASP (216 atoms): 1,321 s on 32 vCPUs (AMD EPYC).", "r²SCAN bands of the undoped cell with carriers in a uniform background in VASP (216 atoms): 1,504 s on 32 vCPUs (AMD EPYC).", "TASK bands of the doped cell in VASP (216 atoms): 789 s on 32 vCPUs (AMD EPYC).", "TASK bands of the undoped cell in VASP (216 atoms): 814 s on 32 vCPUs (AMD EPYC).", "TASK bands of the undoped cell with carriers in a uniform background in VASP (216 atoms): 1,778 s on 32 vCPUs (AMD EPYC).", "LAK bands of the doped cell in VASP (216 atoms): 1,227 s on 32 vCPUs (Intel Xeon).", "LAK bands of the undoped cell in VASP (216 atoms): 1,505 s on 32 vCPUs (AMD EPYC).", "LAK bands of the undoped cell with carriers in a uniform background in VASP (216 atoms): 1,696 s on 32 vCPUs (Intel Xeon)."]}